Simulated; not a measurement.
{"formula": "Ti4FeCu", "space_group": "P4/mmm", "property": "optical response and colour of a metal", "method": {"name": "r²SCAN", "program": "dft", "known_error": "In our tests on 21 metals, its reflectance near 633 nm missed the measured one by 4 percentage points in the median, but by 19 to 28 in copper, TiN and AuAl₂, and in an earlier test by 38 in VN."}, "notes": ["The spectrum is that of independent particles, without local fields or spin–orbit coupling. The free electrons' damping isn't calculated, but taken as 0.1 eV. The transitions between bands are smeared by 0.1 eV, and their lifetimes, which would smooth peaks and dips, are left out.", "A reflectance is a flat surface's at normal incidence, and the colour is that of its mirror reflection in daylight. They and ε are means over polarisations. The film is free-standing and has that mean ε, and the sunlight is AM1.5G. The sphere is far smaller than the wavelength, and a value for a range is a mean over photon energy.", "The lowest plasmon is taken as the first energy at which ε₁ rises through zero with an ε₂ under 2, or under 5 if that zero is sharp. The strongest peak of energy loss can lie far higher. Over 8 eV ε₁ often grazes zero, so the plasmon can be many eV wide, and another zero could have counted. Its energy hasn't been tested against measurement.", "The remaining notes are on the crystal's structure and ground state.", "r²SCAN puts the magnetic metals Cr, Fe and Co too low in energy beside many of their compounds, so one that has been made can seem unstable, most of all where that element is among its competing phases."], "structure": {"cell": {"a": 2.941, "c": 10.161}, "sites": [["Ti", "2g", 0, 0, 0.3303], ["Ti", "2h", 0.5, 0.5, 0.1447], ["Fe", "1a", 0, 0, 0], ["Cu", "1d", 0.5, 0.5, 0.5]], "relaxed_in": "r²SCAN", "starting_structure": "a calculated one from the Open Quantum Materials Database"}, "values": {"unscreened_plasma_energy_of_free_electrons_eV": 3.61, "least_unscreened_plasma_energy_over_polarisations_eV": 2.39, "polarisation_of_plasmon_and_onset": "across c", "lowest_plasmon_eV": 11.49, "interband_onset_eV": null, "reflectance_percent": {"450 nm": 56, "550 nm": 58, "633 nm": 60, "650 nm": 59}, "permittivity_at_633_nm": {"ε1": 4.4, "ε2": 32}, "interband_ε2": {"0.5 eV": 59, "0.75 eV": 37, "1 eV": 35, "1.25 eV": 39, "1.5 eV": 28, "2 eV": 32, "3 eV": 17, "5 eV": 9.2}, "colour_CIELAB": {"L*": 81, "a*": 0, "b*": 3, "C*": 3}, "sunlight_absorbed_by_an_opaque_piece_percent": 41, "daylight_through_a_10_nm_film_percent": 15, "width_of_hyperbolic_range_eV": 0.0, "absorption_of_a_small_sphere_in_water_um2_per_um3": {"400 to 700 nm": 12, "700 to 1350 nm": 3.9}, "mean_interband_ε2_from_800_to_2500_nm": 38}, "ground_state": {"method": "r²SCAN", "program": "dft", "energy_above_hull_meV_per_atom": 36, "magnetic_order": "none"}, "notes_on_the_results": {"notes": ["The free electrons' plasma energy is 3.61 eV (4.1 across c and 2.4 along c). The plasmon is given for light polarised across c, where the crystal conducts best. That polarisation's ε₁ first rises through zero at 0.81 eV, but with an ε₂ of 30 that is too damped to count as a plasmon. The lowest zero that is sharp, or has little loss, is the plasmon at 11.49 eV.", "For light polarised across c, the ε₂ of the transitions between bands is already over 1 at 0.3 eV, the lowest energy that is looked at, so no onset is given. A clear window, in which it stays under 1 just above the plasmon, is looked for only where the plasmon lies under 5 eV.", "At 633 nm, by axis, ε is 8.2 + 37i across c and −3.4 + 23i along c.", "The absorption of a small sphere of it in water has no strong, clear peak between 0.5 and 5 eV, but rises to 56 μm² per μm³ by 5 eV. The sphere's plasmon needs ε₁ near −3.5 and a small ε₂.", "From 1.28 eV to 2.11 eV, ε₁ is negative for one polarisation and positive for another, and that is the widest of several such stretches. But to count as hyperbolic it has to be larger in size than ε₂ in both, and no such range is 0.05 eV wide. Within that stretch it comes nearest at 1.48 eV, where ε is 11 + 26i across c and −12 + 33i along c."]}, "run_times": {"this_property": ["r²SCAN single point with independent-particle optics (6 atoms, 726 k-points, 363-point k-mesh for the optics, 96 bands, k·p interpolation between the k-points): 46 s on 4 vCPUs (AMD EPYC)."]}}